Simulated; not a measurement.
{"formula": "Sc2Mo3Si4", "space_group": "P2_1/c", "property": "electric field gradients and quadrupole couplings", "method": {"name": "r²SCAN", "program": "dft", "known_error": "In our tests on 74 crystals, 83 quadrupole couplings of various elements lay typically 10% from the measured ones, and within 25% four times in five, though small ones can be far off."}, "notes": ["The gradients are for atoms at rest. Vzz is the tensor's principal value of largest size. A coupling is the size of eQVzz/h, for the isotope's tabulated quadrupole moment Q (Stone, IAEA, INDC(NDS)-0833, 2021). A site's number counts its element's sites in the structure's order."], "caution": "Some of these results are doubtful; see the notes after them.", "structure": {"cell": {"a": 6.688, "b": 6.75, "c": 6.55, "beta": 108.75}, "sites": [["Sc", "4e", 0.3079, 0.1711, 0.4381], ["Mo", "2a", 0, 0, 0], ["Mo", "4e", 0.2537, 0.6649, 0.2523], ["Si", "4e", 0.0013, 0.131, 0.629], ["Si", "4e", 0.4144, 0.5393, 0.6386]], "relaxed_in": "r²SCAN", "starting_structure": "a calculated one from the Alexandria database"}, "values": {"sites": {"Sc": {"Vzz_1e21_V_per_m2": -0.95, "asymmetry": 0.72, "Vzz_axis": "at 43° to its shortest bond (to Si)", "isotope": "45Sc", "quadrupole_coupling_size_MHz": 5.06, "highest_NQR_line_MHz": 1.03}, "Mo1": {"Vzz_1e21_V_per_m2": 3.95, "asymmetry": 0.25, "isotope": "95Mo", "quadrupole_coupling_size_MHz": 2.1, "highest_NQR_line_MHz": 0.622}, "Mo2": {"Vzz_1e21_V_per_m2": 4.44, "asymmetry": 0.64, "isotope": "95Mo", "quadrupole_coupling_size_MHz": 2.36, "highest_NQR_line_MHz": 0.663}, "Si1": {"Vzz_1e21_V_per_m2": 2.11, "asymmetry": 0.95}, "Si2": {"Vzz_1e21_V_per_m2": -3.02, "asymmetry": 0.49}}}, "ground_state": {"method": "r²SCAN", "program": "dft", "energy_above_hull_meV_per_atom": 13, "magnetic_order": "none"}, "notes_on_the_results": {"notes": ["At Mo1, Mo2, Si1 and Si2, a coarser mesh of k-points may change the gradient by up to a quarter, or by 0.04 × 10²¹ V/m² where it is small.", "Where the asymmetry is near 1, Vzz's sign and axis say little.", "The remaining notes are on the crystal's structure and ground state.", "The crystal lies 13 meV per atom above another structure of this formula, one from the Materials Project in space group Pnma."]}, "run_times": {"this_property": ["r²SCAN single point with electric field gradients, 2 runs (18 atoms): 17 s (336 k-points) and 28 s (650 k-points) on 16 vCPUs (AMD EPYC)."]}}